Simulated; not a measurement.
{"step": "IrF6* → IrF5* + F*", "covered_by": "NH*, 8 in the cell, or 7.3 a nm²", "face": "Ir(211)", "about": "Part of a network of reactions for the thermal atomic layer deposition of Ir on itself. The slab was cut from the crystal at rev-vdW-DF2's lattice (a = 3.859 Å), and is 8.5 Å thick, with its lowest 50% of atoms held. It has (111) terraces three atoms wide, between (100) steps. In rev-vdW-DF2's tests of this slab with Cl, CO and an adatom, a finer k-mesh than the energies' moved an energy of adsorption by up to 0.008 eV (0.4%), a wider cell (where the site was the same) by 0.009 eV (0.5%), and more held layers by 0.02 eV (1.2%), where the percentages are of those energies' mean size.", "method": "Plane-wave PAW DFT in our DFT code. rev-vdW-DF2 made the structures and vibrations, from starts that learned potentials proposed, and r²SCAN+rVV10, optB88-vdW and RPBE are single points on those structures. optB88-vdW is close kin to rev-vdW-DF2, so their agreement shows little. RPBE has no dispersion, so it binds large fragments too weakly, to the slab and to each other. A star marks what is adsorbed. Energies are electronic, with no zero-point energy unless they say so. PET-MAD ran with D3 dispersion. The slab is Ir72, with its lowest 36 atoms held, in a cell of 1.09 nm² by 25 Å, with a dipole correction. Its k-mesh is 2×2 shifted for structures and 3×3 shifted for energies, which are extrapolated from a Gaussian smearing of 0.2 eV. Each energy had a search for lower electronic states. rev-vdW-DF2's also tested for a magnet, and the other methods have spin only where it found one. In a bond or a structure the slab's atoms are marked (s) and the layer's (l), and z is from the slab's highest atom under the layer alone. Atoms count as bonded within 1.22 times the sum of their covalent radii plus 0.1 Å, and hollows of different stacking aren't told apart. Wavenumbers are with the slab held still, so by the reduced mass the stretch of a bond to one of its atoms is too low, by up to about half where that atom is much the lighter. The layer is held still too, so the stretch of a heavy atom's bond to one of its light atoms can be several times too low. The layer's copies are spectators, and whatever the equation names is added to them. Every structure has that same count, which stay whole on the slab but are arranged anew, and its energy is taken against the layer alone, as its own search arranged it, which needn't be the lowest way. What is added can squeeze the spectators into the rest of a small cell, which can cost more than on a wide face at this coverage. Only a metal atom that is added, bare or in a complex, may bond to spectators, and not if one of its ligands is their like. Any other bond to one counts as another species, and so as another step. Whether such a layer would form, or last at a process's temperature, isn't tested here. Each reactant and product is at its lowest found, in a cell of its own with the whole layer. But IrF6* was sought by landing the free molecule, so a lower form may lie behind a barrier. A path may pass through such a form, and the values still count from the given one.", "the_layer_alone_in_rev-vdW-DF2": {"copies_by_their_bonds": {"N to 3 Ir": 4, "N to 2 Ir": 4}}, "search": "The learned potential PET-MAD began 18 scans and 40 guesses with the bonds half made, tried tops in 80 further arrangements of the spectators, and refined the lowest. A further search put DFT's top on the clean face among the spectators. DFT tried only the lowest few paths, and a lower one may exist. Moves between sites, of the spectators too, are taken to be faster than the step.", "known_errors": ["Against 15 barriers of small molecules on Ru, Rh, Ir and NiAl, derived from measurements (three are those of functionals that match molecular beams, one of them RPBE), the mean absolute error was 0.41 eV (46% of the mean size) in rev-vdW-DF2, 0.50 (55%) in r²SCAN+rVV10, 0.35 (39%) in optB88-vdW and 0.16 (18%) in RPBE. On average rev-vdW-DF2 put the 7 from the gas 0.56 eV (77%) too low, the 5 splittings on the surface 0.29 eV (31%) too low and the 3 recombinations 0.28 eV (22%) too high. In rev-vdW-DF2, 29 differences between them of over 0.2 eV (0.87 on average) were 58% off, and 86% had the right sign. So rev-vdW-DF2 missed our pass mark (0.2 eV and 25%, with differences under 50% off and 85% right in sign). RPBE met it. Trends between faces are barely tested. No measured case had a halogen, a precursor or a large ligand, or was on Mo or a silicide.", "In all 26 whole reactions that were checked against tabulated enthalpies (of metal halides, carbonyls and RuO₄), all four methods put the way from the gaseous precursor to the film too far uphill, by a mean 1.6 to 1.9 eV a molecule (47% to 57% of the mean size). Their spread doesn't show this error, and how it's shared among the steps is unknown.", "That check is of clean faces. Among spectators only two values were checked, water's binding among O on Ru and CO's barrier to burning among O on Rh (with 0.44 of a layer, against the measured 0.5), and the mean absolute error was 0.18 eV (20% of the mean size) in rev-vdW-DF2, 0.33 (37%) in r²SCAN+rVV10, 0.18 (21%) in optB88-vdW and 0.27 (30%) in RPBE. These are too few for a pass.", "A lower arrangement may exist. A fragment that is no step's reactant has seldom had such a start.", "Of 161 random states and tops on covered faces, a search twice as long from another seed found one lower by over 0.1 eV for 29 (18%), by 1.12 eV at most, and only a higher one for 25. It found one for 1 of the 2 that had none.", "In 14 random cases with no spin in the narrower cells, VASP's r²SCAN+rVV10 gave the saddles' heights over their two ends within 0.008 eV of this program's on average (1.0% of their mean size), and 0.04 eV at worst."], "outcome": "The top is a saddle that was converged on DFT's forces, with a negative curvature along its mode. DFT relaxations from its two sides gave the structures before and after it. Those could stop at 0.05 eV/Å, so either may be a shelf and no true minimum.", "top_above_the_reactants_eV": {"covered": {"rev-vdW-DF2": 0.77, "r²SCAN+rVV10": 0.4, "optB88-vdW": 0.86, "RPBE": 1.53, "range": "1.13 eV, 127% of their mean size (0.46 eV without RPBE)"}}, "top_above_the_free_molecule_eV": {"covered": {"rev-vdW-DF2": -2.44, "r²SCAN+rVV10": -3.03, "optB88-vdW": -2.55, "RPBE": -0.59, "range": "2.44 eV, 113% of their mean size (0.59 eV without RPBE)", "signs": "agree"}, "clean": {"rev-vdW-DF2": -2.92, "r²SCAN+rVV10": -3.5, "optB88-vdW": -3.08, "RPBE": -1.72}}, "rise_of_the_top_from_the_clean_face_eV": {"rev-vdW-DF2": 0.49, "r²SCAN+rVV10": 0.47, "optB88-vdW": 0.52, "RPBE": 1.14, "range": "0.67 eV, 102% of their mean size (0.05 eV without RPBE)", "signs": "agree"}, "entrance": "PET-MAD pressed the molecule through the layer onto the slab and lifted it off in several ways, and DFT relaxed only the highest point of the lowest one or two, with the height of its centre held and springs that keep its bonds from stretching far, which can raise it. A point whose layer then moved by over 0.8 Å is passed over, so the easiest way in may be lower. It lay 4.3 Å from the slab, and at -2.25 eV against the free molecule in rev-vdW-DF2. So no clear barrier over the gas was seen, but the potential may hide one further in. In rev-vdW-DF2 it takes 0.8 eV/Å to hold it there, so it's on a steep slope, and the top lies elsewhere. The layer moved by up to 0.3 Å in that relaxation, so a point further in may lie higher.", "rates": {"about": "By transition-state theory, at kT/h over the highest in free energy of the top and the two sides, with no tunnelling, diffusion or count of equivalent paths. Where two fragments meet, a constant is per site, and is to be multiplied by both coverages. The adsorbate's atoms vibrate harmonically on a rigid slab, with imaginary modes and those under 50 cm⁻¹ raised to that, which understates the entropy of what is loosely bound. They leave out the layer's own vibrations and the entropy of its arrangements. The products apart have no energy here, so no rise to them is counted.", "°C": [200, 300, 400], "forward": {"rev-vdW-DF2_zero_point_change_to_the_top_eV": -0.01, "rev-vdW-DF2_prefactor_over_the_top_at_300_°C_per_s": "5.8e+11", "log10_rate_constant_per_s": {"rev-vdW-DF2": [3.7, 5.1, 6.1], "r²SCAN+rVV10": [7.6, 8.4, 8.9], "optB88-vdW": [2.8, 4.3, 5.5], "RPBE": [-4.4, -1.6, 0.4], "range": [12.0, 10.0, 8.5], "range_without_RPBE": [4.8, 4.1, 3.4]}}, "from_the_gas": {"about": "Of an ideal gas that is trapped at every collision, and then either leaves or takes this step, on 15 sites a nm². It assumes a free way to where the path begins, which may be a ready hole in the layer, so the real chance may be orders of magnitude lower.", "collisions_per_site_and_s_at_10_Pa": [4600.0, 4200.0, 3900.0], "log10_chance_per_collision_if_the_way_in_is_free": {"rev-vdW-DF2": [0.0, 0.0, 0.0], "r²SCAN+rVV10": [0.0, 0.0, 0.0], "optB88-vdW": [0.0, 0.0, 0.0], "RPBE": [0.0, 0.0, -0.1], "range": [0.0, 0.0, 0.1], "range_without_RPBE": [0.0, 0.0, 0.0]}}}, "in_rev-vdW-DF2": {"apart": {"IrF6*": "no bond to the slab"}, "along_the_path": {"before": {"eV_against_the_top_on_the_structures_mesh": -0.02, "parting_Ir1–F2_Å": 2.16, "bonded": "Ir to 1 Ir; F to 1 Ir (×3)"}, "top": {"eV_against_the_top_on_the_structures_mesh": 0.0, "parting_Ir1–F2_Å": 2.43, "bonded": "Ir to 1 Ir; F to 1 Ir (×3)"}, "after": {"eV_against_the_top_on_the_structures_mesh": -0.6, "parting_Ir1–F2_Å": 3.8, "bonded": "Ir to 1 Ir; F to 1 Ir (×2)"}}, "at_the_top": {"bonds_to_the_slab_Å": {"Ir1–Ir(s)": [2.71], "F2–Ir(s)": [2.1], "F3–Ir(s)": [2.19], "F6–Ir(s)": [2.11]}, "own_bonds_Å": {"Ir1–F3": 2.11, "Ir1–F4": 1.92, "Ir1–F5": 1.94, "Ir1–F6": 2.07, "Ir1–F7": 1.89}, "bader_charge_e": -1.72, "bader_charges_e": {"Ir1": 1.74, "F2": -0.61, "F3": -0.62, "F4": -0.56, "F5": -0.59, "F6": -0.58, "F7": -0.5}, "work_function_eV": {"the_layer_alone": 3.69, "with_it": 5.52}, "wavenumbers_cm-1": "99i 52 66 91 101 124 141 181 191 206 224 244 264 315 348 364 366 423 534 577 596", "to_the_nearest_spectators_Å": ["F3–H(l) 1.78", "F5–H(l) 1.89", "F4–H(l) 2.80"], "structure_Å": "Ir1 0.00 0.00 2.15; F2 2.03 0.58 0.95; F3 -1.78 1.01 1.63; F4 1.48 -0.96 2.90; F5 0.56 1.79 2.64; F6 -0.84 -1.87 1.90; F7 -1.06 -0.14 3.72; Ir(s) -0.77 -1.26 -0.12; Ir(s) 2.86 1.14 -0.89; Ir(s) -2.97 0.37 -0.10; H(l) -1.10 2.52 0.98; H(l) 1.33 3.30 1.80; H(l) 2.55 -3.44 2.16"}}, "doubts": ["Some of these results are doubtful; see the notes after them."], "notes_on_the_results": {"doubts": ["IrF6* has no bond to the surface, but a Bader charge of -1.33 e in rev-vdW-DF2. The energy of such a transfer of charge depends on the cell's area, and these functionals tend to overstate it."]}, "run_times": ["a search for a fragment's layers with the learned potential PET-MAD (120 atoms): 3,368 s on 16 vCPUs (AMD EPYC).", "anneals by molecular dynamics, and relaxations with a learned potential, and not DFT (88 atoms): 104 s on one shared H100.", "relaxations with a learned potential, and not DFT (88 atoms): 1 s on one shared H100.", "rev-vdW-DF2 relaxation of a slab in our DFT code, 5 runs (88 atoms): 112 to 257 s each on 16 vCPUs (AMD EPYC, Intel Xeon).", "rev-vdW-DF2 single point on a slab in our DFT code, with a search for lower electronic states, 3 runs (88 to 95 atoms): 39 to 700 s each on 16 vCPUs (AMD EPYC, Intel Xeon).", "a search for a fragment's poses with the learned potential PET-MAD (79 atoms): 738 s on 16 vCPUs (AMD EPYC).", "a search for a step's saddles with the learned potential PET-MAD, 3 runs (79 to 95 atoms): 267 to 3,195 s each on 16 vCPUs (AMD EPYC, Intel Xeon).", "a search for a fragment's poses among spectators with the learned potential PET-MAD (95 atoms): 1,136 s on 16 vCPUs (Intel Xeon).", "rev-vdW-DF2 search for a saddle and its ends in our DFT code, with the learned potential PET-MAD choosing the steps, 2 runs (95 atoms): 687 to 1,350 s each on 16 vCPUs (AMD EPYC, Intel Xeon).", "r²SCAN+rVV10 single point on a slab in our DFT code, with a search for lower electronic states, 2 runs (88 to 95 atoms): 225 to 331 s each on 16 vCPUs (AMD EPYC).", "optB88-vdW single point on a slab in our DFT code, with a search for lower electronic states, 2 runs (88 to 95 atoms): 61 to 91 s each on 16 vCPUs (AMD EPYC).", "RPBE single point on a slab in our DFT code, with a search for lower electronic states, 2 runs (88 to 95 atoms): 47 to 102 s each on 16 vCPUs (AMD EPYC, Intel Xeon).", "rev-vdW-DF2 force constants of an adsorbate by finite differences in our DFT code, 2 runs (95 atoms): 311 to 854 s each on 16 vCPUs (AMD EPYC, Intel Xeon)."]}